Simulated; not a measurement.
{"formula": "ScP3O9", "space_group": "Cc", "property": "electronic permittivity and Born charges", "method": {"name": "HSE06 perturbation theory, with the ions held, on the structure from r²SCAN", "program": "dft", "known_error": "In our tests of HSE06 on 19 crystals without moments, the electronic permittivity was typically 2% from the measured one, and at worst 35% too low."}, "notes": ["The indices and the reflectance, at normal incidence, hold well below the gap and above the vibrations, and the polarisability is by Clausius and Mossotti's relation. A single permittivity is a mean over directions, and the single index and the reflectance follow from the mean electronic permittivity. The principal indices are listed lowest first, and the birefringence is their spread.", "Tensors have x along a and y in the plane of a and b, and a Born tensor is that of the atom at its site's listed position, with a row for each direction of the field. An element's sites are numbered in the structure's order.", "The structure's stability wasn't tested in HSE06.", "The remaining notes are on the crystal's structure and ground state.", "The gap in r²SCAN is typically 20 to 30% too narrow, by our tests."], "caution": "The crystal's structure or ground state is in some doubt; see the notes after the results.", "structure": {"cell": {"a": 13.619, "b": 6.569, "c": 9.718, "beta": 127.13}, "sites": [["Sc", "4a", 0, 0.2358, 0], ["P", "4a", 0.1439, 0.1044, 0.829], ["P", "4a", 0.2417, 0.4329, 0.7285], ["P", "4a", 0.3543, 0.0851, 0.6691], ["O", "4a", 0.0397, 0.1228, 0.8393], ["O", "4a", 0.1285, 0.0444, 0.2018], ["O", "4a", 0.1536, 0.4182, 0.0952], ["O", "4a", 0.1709, 0.323, 0.7908], ["O", "4a", 0.2599, 0.2615, 0.6295], ["O", "4a", 0.2692, 0.067, 0.0145], ["O", "4a", 0.3621, 0.4905, 0.3824], ["O", "4a", 0.3974, 0.0217, 0.3318], ["O", "4a", 0.4488, 0.1678, 0.653]], "relaxed_in": "r²SCAN", "starting_structure": "a calculated one from the Materials Cloud three-dimensional crystals database, as copied in the data set Massive Atomic Diversity"}, "values": {"electronic_permittivity": 2.53, "refractive_index": 1.59, "principal_refractive_indices": [1.581, 1.586, 1.601], "birefringence": 0.021, "reflectance_below_the_gap": 0.052, "electronic_polarisability_Å3_per_formula_unit": 13.9, "electronic_permittivity_tensor": [[2.56, 0, -0.02], [0, 2.51, 0], [-0.02, 0, 2.5]], "born_charges_e": [{"site": "Sc", "mean": 4.11, "tensor": [[4.26, 0.06, -0.47], [0.06, 4.02, -0.05], [0.5, -0.13, 4.04]]}, {"site": "P1", "mean": 3.91, "tensor": [[3.92, 0.6, -0.01], [-0.44, 3.77, -0.14], [-0.41, 0.11, 4.04]]}, {"site": "P2", "mean": 3.91, "tensor": [[3.89, -0.35, 0.24], [0.4, 4.32, 0.12], [0.05, -0.2, 3.53]]}, {"site": "P3", "mean": 3.91, "tensor": [[4.01, 0.06, 0.34], [0.04, 3.77, -0.32], [-0.59, 0.4, 3.94]]}, {"site": "O1", "mean": -1.72, "tensor": [[-2.67, 0.36, 0.59], [0.51, -1.16, -0.21], [0.54, -0.22, -1.34]]}, {"site": "O2", "mean": -1.73, "tensor": [[-1.2, 0.06, 0.05], [-0.12, -1.86, 0.97], [0.13, 0.98, -2.11]]}, {"site": "O3", "mean": -1.73, "tensor": [[-1.59, -0.64, -0.56], [-0.63, -1.95, -0.77], [-0.61, -0.73, -1.65]]}, {"site": "O4", "mean": -1.82, "tensor": [[-2.04, -1.13, 0.42], [-1.11, -2.34, 0.43], [0.52, 0.5, -1.08]]}, {"site": "O5", "mean": -1.81, "tensor": [[-1.96, 1.23, 0.2], [1.1, -2.35, -0.27], [0.38, -0.41, -1.1]]}, {"site": "O6", "mean": -1.84, "tensor": [[-1.19, 0.27, -0.64], [0.37, -1.39, 0.95], [-0.56, 0.9, -2.92]]}, {"site": "O7", "mean": -1.73, "tensor": [[-1.62, 0.55, -0.74], [0.66, -1.75, 0.77], [-0.68, 0.59, -1.81]]}, {"site": "O8", "mean": -1.73, "tensor": [[-1.16, -0.06, -0.02], [0.04, -1.82, -0.97], [0.14, -1.0, -2.21]]}, {"site": "O9", "mean": -1.74, "tensor": [[-2.65, -0.66, 0.6], [-0.62, -1.25, 0.27], [0.6, 0.18, -1.33]]}]}, "ground_state": {"method": "r²SCAN", "program": "dft", "energy_above_hull_meV_per_atom": 8, "magnetic_order": "none"}, "notes_on_the_results": {"notes": ["The remaining notes are on the crystal's structure and ground state.", "The crystal lies 8 meV per atom above another structure of this formula, one from the Materials Project in space group I-43d."]}, "run_times": {"this_property": ["HSE06 single point (26 atoms, 12 k-points): 24 s on 16 vCPUs (AMD EPYC).", "HSE06 DFPT permittivity and Born charges with their ground state (26 atoms, 12 k-points, further k-points of its own for the field's response): 70 s on 16 vCPUs (AMD EPYC).", "Together these used 25 vCPU-minutes."]}}